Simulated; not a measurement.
{"formula": "Bi3(TeO6)(BO3)", "space_group": "P6_3", "property": "point defect", "of": {"defect": "Te vacancy"}, "method": {"name": "HSE06 supercell at one k-point, with the atoms held where r²SCAN left them after a search in PBEsol, and corrected for its size", "program": "VASP 6.6.1, with our DFT code for the band gap and the permittivities, and pydefect 0.10.1 for the correction", "known_error": "This sort of defect wasn't checked systematically, but donors' levels deeper than 0.1 eV were 0.3 eV from measured ones on average, and anion vacancies' 0.5 eV."}, "notes": ["Charges from +4 to −6 were calculated, in a supercell of 84 atoms whose images lie 10.6 Å apart. There, at one mean-value k-point, away from Γ, VASP relaxed 90 defect structures with PBEsol, and then, with r²SCAN, the best at each charge that the defect held. A relaxation stops, often at its first step in the second functional, once it is predicted to gain under 4 meV more in the first or 8 meV in the second, and that gain is counted. One that runs out of steps may have up to 50 meV left. The size correction (after Kumagai and Oba) uses a static permittivity of 18 to 44 by axis.", "Only the nearest neighbours are listed, so longer bonds may be left out.", "In such a compound of Bi, HSE06's gap may be too wide as well as too narrow, and the levels' depths err with it.", "The remaining notes are on the crystal's structure and ground state.", "With spin–orbit coupling a gap in r²SCAN is usually too narrow, so it needn't be nearer the real one than the gap without."], "caution": "Some of these results are doubtful; see the notes after them.", "structure": {"cell": {"a": 8.798, "c": 5.87}, "sites": [["Bi", "6c", 0.0491, 0.3466, 0], ["B", "2a", 0, 0, 0.1851], ["Te", "2b", "1/3", "2/3", 0.5275], ["O", "6c", 0.079, 0.1799, 0.6798], ["O", "6c", 0.1249, 0.5842, 0.7161], ["O", "6c", 0.2141, 0.7538, 0.3395]], "relaxed_in": "r²SCAN", "starting_structure": "a measured one from the Crystallography Open Database"}, "values": {"host_band_gap_eV": 4.03, "stable_charges": null, "transition_levels": [{"charges": "+4/+3", "above_valence_band_eV": 0.2, "below_conduction_band_eV": 3.83}, {"charges": "+3/-1", "above_valence_band_eV": null, "below_conduction_band_eV": null}, {"charges": "-1/-2", "above_valence_band_eV": 1.57, "below_conduction_band_eV": 2.46}, {"charges": "-2/-4", "above_valence_band_eV": 1.9, "below_conduction_band_eV": 2.13}, {"charges": "-4/-6", "above_valence_band_eV": 2.02, "below_conduction_band_eV": 2.01}]}, "ground_state": {"method": "r²SCAN", "program": "our DFT code", "energy_above_hull_meV_per_atom": 0, "magnetic_order": "none"}, "notes_on_the_results": {"notes": ["VASP then ran HSE06 on eleven of the defect's structures and on the perfect cell, with the atoms held. Those are the states that were stable in r²SCAN or might become so, and the hybrid hasn't tested any other charge. The valence-band top is the perfect cell's highest level, moved by r²SCAN's step from its k-point to the true top, and the gap of 4.0 eV is HSE06's by our DFT code. These values leave out spin–orbit coupling, which narrows the ground state's gap by 0.45 eV.", "The study in r²SCAN has these doubts. The closed shell at a charge of 0 came out unstable beside a stable open one, from whose structure it wasn't started. So a lower form or spin of it may have been missed, and its energy and levels aren't settled. There is only a bound on the energy at a charge of +2, so the levels on either side aren't settled. The hybrid ran only on its structures, so a level beside a charge of 0 isn't settled here either.", "As the Fermi level rises through the gap, the defect's charge seems to go from +4 to +3, then −1, then −2, then −4, then −6. (+4/+3) lies 0.20 eV above the valence-band top and 3.83 eV below the conduction-band bottom. (+3/−1) isn't settled: at a charge of +2, a further electron may well be held like the one before it, but this method can't show by how much. Whatever that state's energy, the charges +3 and +1 cross 1.20 eV above the valence-band top and 2.83 eV below the conduction-band bottom. The charge of −1 may not be stable at all, since the state at a charge of +2 may lie lower. (−1/−2) lies 1.57 eV above the valence-band top and 2.46 eV below the conduction-band bottom. (−2/−4) lies 1.90 eV above the valence-band top and 2.13 eV below the conduction-band bottom. It takes more than one electron at once, but there the charge −3 lies 0.04 eV higher, so near that a negative U isn't shown. (−4/−6) lies 2.02 eV above the valence-band top and 2.01 eV below the conduction-band bottom. It takes more than one electron at once (negative U), and there the charge −5 lies 0.48 eV higher.", "Counting from the valence-band top, the study from r²SCAN's energies, in the same gap, has (+4/+3) at 0.85 eV; (+3/−1) unsettled at 0.89 eV; (−1/−2) at 1.56 eV; (−2/−4) at 1.80 eV; (−4/−6) at 1.93 eV. Not all of that study's levels are settled.", "At a charge of −6, one Bi atom nearby moves 1.0 Å towards the site, and then has 5 O at 2.15 to 2.60 Å, while 2 other Bi atoms move 1.0 Å towards the site. At a charge of −4, one Bi atom nearby moves 1.1 Å towards the site, and then has 5 O at 2.13 to 2.55 Å, while one other Bi atom moves 0.7 Å towards the site, and two O have formed a bond of 1.49 Å. At a charge of −2, one O atom nearby moves 1.4 Å towards the site, and then has 2 O at 1.44 Å, while 4 other O atoms move 0.7 to 1.0 Å. At a charge of −1, with one unpaired electron and 93% of the atoms' spin on three O, one O atom nearby moves 1.5 Å towards the site, and then has 2 O at 1.36 Å, while 3 other O atoms move 0.8 Å away from the site. At a charge of +3, with one unpaired electron and 96% of the atoms' spin on four O, one O atom nearby moves 3.2 Å, into the empty site, and then has 1 O at 1.46 Å, while 2 other O atoms move 2.1 to 2.4 Å, and 6 atoms have between them formed 3 O–O bonds of 1.24 to 1.46 Å.", "At a charge of +3, HSE06 leaves a force of 1.7 eV/Å, net of any in the perfect cell, on an atom, so that state might gain up to some tenths of an eV by relaxing.", "At a charge of −4 or above, the vacancy's holes can bond the anions around it in many ways. So further starting structures brought those anions together, or moved one towards the empty site. The most promising new structures, if any, were also relaxed in r²SCAN, and count where it finds them clearly lower. A still lower one isn't ruled out. That near the valence-band top, and at so high a charge, (+4/+3) may not lie in the gap at all, given the error of the correction for the cell's size. At a charge of −6 the correction for the cell's size is 4.0 eV. It takes the charge as a point, and hasn't been tested here at so high a charge, so what rests on that state is less sure than usual.", "These further numbers aren't settled. By HSE06's own states, at +4, +3, +1, 0, −1, −2, −3, −4, −5 and −6, (+3/−1) lies 0.98 eV above the valence-band top.", "The remaining notes are on the crystal's structure and ground state.", "Without spin–orbit coupling, a wide gap in r²SCAN of an oxide of Bi is typically within about 10% of the measured edge of absorption."]}, "run_times": {"this_property": ["Our DFT code, HSE06 single point with band energies (28 atoms, 36 k-points, bands at 4 k-points): 3.6 min on 16 vCPUs (AMD EPYC).", "Our DFT code, r²SCAN single point with band energies (28 atoms, 80 k-points, bands at 4 k-points): 34 s on 4 vCPUs (AMD EPYC).", "Our DFT code, r²SCAN DFPT Γ-point phonons, permittivity and Born charges with their ground state (28 atoms, 36 k-points, further k-points of its own for the field's response): 1.8 min on 16 vCPUs (AMD EPYC).", "pydefect, finite-size charge corrections, 124 runs: 2 to 10 s each on 4 vCPUs, summing to 5.5 min.", "Its runs, timed or not, include those on the perfect crystal, and the semilocal search for the defect's structures."]}}